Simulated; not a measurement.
{"formula": "FeP4", "space_group": "C222_1", "property": "spin–orbit splittings at the band edges", "method": {"name": "r²SCAN with spin–orbit coupling", "program": "dft", "known_error": "In our tests on 11 semiconductors with no atom heavier than tellurium, r²SCAN's split-off energies were typically 5% under the measured ones (in Carrier and Wei, arXiv:cond-mat/0403409), while its gaps are usually too narrow, and its spin splittings have had only one test against measurement (Sakano et al., arXiv:1205.3005)."}, "notes": ["The bands, and so the gap, were made self-consistent with spin–orbit coupling, with no atom moved.", "Coordinates of k are in the reciprocal axes of the conventional cell.", "The remaining notes are on the crystal's structure and ground state.", "A real form can lie above another if it is made at high pressure or temperature. DFT can also misrank two forms, as r²SCAN puts rutile above anatase, and hcp Co above bcc.", "r²SCAN puts the magnetic metals Cr, Fe and Co too low in energy beside many of their compounds, so one that has been made can seem unstable, most of all where that element is among its competing phases.", "The gap in r²SCAN is typically 20 to 30% too narrow, by our tests."], "caution": "The crystal's structure or ground state is in some doubt; see the notes after the results.", "values": {"r²SCAN_gap_without_the_coupling_eV": 1.1, "r²SCAN_gap_with_the_coupling_eV": 1.08, "valence_top_at": "near k = (0.42, 0, 0)", "conduction_bottom_at": "near k = (0, 1, 0.4)", "valence_spin_splitting_meV": 25, "conduction_spin_splitting_meV": 20}, "measured": ["Measured on FeP4 (monoclinic, P21/c): band gap 0.32 eV (300 K, thermal gap, twice the resistivity activation energy, resistivity vs temperature)."], "structure": {"cell": {"a": 4.989, "b": 10.205, "c": 5.53}, "sites": [["Fe", "4b", 0, 0.1736, 0.25], ["P", "8c", 0.1802, 0.1823, 0.6339], ["P", "8c", 0.2116, 0.4812, 0.6976]], "relaxed_in": "r²SCAN", "starting_structure": "a measured one from the Crystallography Open Database"}, "ground_state": {"method": "r²SCAN", "program": "dft", "energy_above_hull_meV_per_atom": 27, "magnetic_order": "none"}, "notes_on_the_results": {"notes": ["Without the coupling, neither edge is a threefold level that lies clear of the other bands, so no split-off energy is given.", "Spins at the valence edge: the band's two branches lie 25 meV apart, with their spins along [1 0 0]. The edge is a valley away from the k-points at which time reversal makes them meet, so it has no linear coefficient.", "Spins at the conduction edge: the band's two branches lie 20 meV apart. The edge lies 0.118 Å⁻¹ from the zone-boundary point k = (0, 1, 0.5), where time reversal makes them meet, and 93 meV lower than the band there. That is more than the splitting, so the edge has been moved by something else, and no linear coefficient describes it. Close to that point the band's branches part by 2αk, with α of 1.10 eV Å along [0 0 1] and next to nothing across it, which doesn't count as the edge's.", "The remaining notes are on the crystal's structure and ground state.", "The crystal lies 27 meV per atom above another structure of this formula, a measured one (COD 1539808) in space group C2/c."]}, "run_times": {"this_property": ["r²SCAN+SOC single point with band energies (10 atoms, 72 k-points, with a search for the band edges over many further k-points): 16 s on 16 vCPUs (AMD EPYC)."]}}